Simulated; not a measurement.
{"formula": "Rb2IrCl4F2", "space_group": "C2/m", "property": "refractive index and optical absorption", "method": {"name": "r²SCAN+rVV10 by independent particles, moved to HSE06's gap, without excitons, local fields, phonons or spin–orbit coupling", "program": "dft", "known_error": "We have no test on magnets, and in our tests on 54 other crystals with direct gaps over 1.2 eV, it missed the refractive index measured below the gap by 3% on average."}, "notes": ["Spin–orbit coupling, which is left out, may change the gap and this spectrum.", "The onsets share the error of HSE06's gap. In our one test on a magnet of a 4d or 5d metal HSE06's gap was about 2 eV wider than the measured one, and in 44 magnetic insulators of 3d metals it missed by 0.7 eV on average.", "Coordinates of k are in the reciprocal axes of the conventional cell.", "The remaining notes are on the crystal's structure and ground state.", "Without a U, the gap in r²SCAN+rVV10 of a compound with moments on an open d shell can be several times too narrow.", "The magnetic orders were compared without spin–orbit coupling, which is strong on Ir, and can change which is lowest.", "r²SCAN+rVV10 can choose the wrong magnetic order, or give one to a crystal that really has none."], "caution": "Some of these results are doubtful; see the notes after them.", "values": {"refractive_index_at_long_wavelengths": 1.81, "electronic_permittivity": 3.28, "refractive_index_at_589_nm": 1.63, "refractive_index_at_589_nm_by_polarisation": {"nearly perpendicular to the bc plane": 1.38, "at 9° from c": 1.73, "along b": 1.75}, "birefringence_at_long_wavelengths": 0.136, "birefringence_at_589_nm": 0.371, "abbe_number": null, "onset_of_direct_absorption_at_1_per_μm_eV": 1.79, "onset_above_band_gap_eV": 0.16, "onset_of_direct_absorption_at_10_per_μm_eV": 1.88, "direct_absorption_at_589_nm_per_μm": 1.3, "efficiency_of_an_ideal_solar_cell_0.5_μm_thick_by_direct_absorption_percent": 12.5}, "structure": {"cell": {"a": 11.464, "b": 6.818, "c": 6.922, "beta": 126.6}, "sites": [["Rb", "4i", 0.2494, 0, 0.7071], ["Ir", "2a", 0, 0, 0], ["Cl", "8j", 0.0278, 0.2406, 0.7915], ["F", "4i", 0.2075, 0, 0.2549]], "relaxed_in": "r²SCAN+rVV10", "starting_structure": "a calculated one from the Alexandria database"}, "ground_state": {"method": "r²SCAN+rVV10", "program": "dft", "energy_above_hull_meV_per_atom": 28, "magnetic_order": "ferromagnetic", "kind_of_order_is_decided_in_this_method": false}, "notes_on_the_results": {"notes": ["Every transition is moved up by 1.39 eV, which makes the least direct gap 1.79 eV, as in HSE06. The band gap in HSE06 is 1.63 eV, and without phonons nothing is absorbed between the two.", "The transition across r²SCAN+rVV10's least direct gap, at the zone-boundary point k = (0, 0, 0.5), is forbidden or nearly so: its Kane energy 2|p|²/m is under 0.01 eV. No transition at that point up to 3.0 eV higher has a mean Kane energy of 1 eV. But absorption is strong just above that gap, so the transition across the least direct gap doesn't describe the edge.", "The polarisations' onsets lie close together: their spread, from where one reaches 1 per μm to where all do, is 0.04 eV.", "Up to 9 eV, the mean ε₂, smoothed by 0.1 eV, has peaks of 1.5 at 1.9 eV, 1.1 at 4.0 eV, 2.7 at 6.7 eV and 2.5 at 7.4 eV.", "Light of 589 nm lies above the direct gap, so the index there is the real part of a complex one, which we haven't tested and which can change fast with the wavelength. The mean index doesn't rise from 656 nm to 486, where it is 2.17 and 1.78, so it has no Abbe number.", "Sunlight (AM1.5G) offers 24.5 mA/cm² above the band gap of 1.63 eV, of which a film 500 nm thick on a mirror, with no reflection at its front, absorbs 10.3 by direct transitions. With only the radiative loss of a perfect absorber with that gap, a film's efficiency would be 12.5%. That is as uncertain as the absorption near the edge.", "The shift exceeds the gap that it corrects, so the strength of the absorption near the edge is uncertain. Where that absorption is strong, the index is uncertain too, even at long wavelengths. In a magnet one shift for all transitions is crude, and those within an ion's own shell, which colour many such crystals, are missing. If p, d or f levels of Ir form a band edge, spin–orbit coupling mixes them, which can brighten a weak or forbidden transition, though not one that parity forbids.", "The remaining notes are on the crystal's structure and ground state.", "The magnetic order is undecided, since the lowest states are too close to rank with confidence.", "The gap depends on the order: in r²SCAN+rVV10 and on the same k-points, another state, with opposed spins and no net moment, has a gap that is 0.12 eV wider."]}, "run_times": {"this_property": ["HSE06 single point with band energies (9 atoms, 3×3×3 k-mesh, bands at 5 k-points, spin-polarised): 31 s on 16 vCPUs (Intel Xeon).", "r²SCAN+rVV10 single point with independent-particle optics (9 atoms, 192 k-points, 48-point k-mesh for the optics, 85 bands, k·p interpolation between the k-points, spin-polarised): 54 s on 16 vCPUs (Intel Xeon).", "r²SCAN+rVV10 single point with independent-particle optics (9 atoms, 192 k-points, 1 k-point for the optics, 17 empty bands, spin-polarised): 53 s on 16 vCPUs (Intel Xeon).", "Together these used 37 vCPU-minutes."]}}